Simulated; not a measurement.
{"formula": "LaAgZn11", "space_group": "C2/m", "property": "orbital make-up of the electronic states", "method": {"name": "r²SCAN, with Löwdin's projections of the states", "program": "our DFT code", "known_error": "In our tests on 61 crystals, our DFT code and VASP agreed within 0.05 eV on a centre and 1 point on a share nine times in ten, but another choice of orbitals often changes a share by 10 to 60% of itself, and typically moves a centre by 0.1 eV, or by 0.3 for an early metal's d and 0.7 for a metal's p."}, "notes": ["Our DFT code projects the states on free atoms' orbitals, made orthogonal by Löwdin's method, and our own script averages over energy, so counts and shares are approximate.", "A shell's centre is the mean energy of the middle 80% of its filled states, over all its element's atoms, and its marks are the means around their 10% and 90% points. Its count includes its share of the bonds, so a formally empty shell has one too.", "In our tests against measurement (in arXiv:1505.05245 and arXiv:2007.11150), r²SCAN put the d states of Zn and Cd 1.6 to 3.2 eV too high.", "Energies are from the Fermi level, and states are counted down to −12 eV, or −17 for La 5d and Zn 3d. A shell may have gaps between its marks, so its centre is a mean and needn't be a level. Weight in a distant band can pull a mark far out, and the centre too.", "Densities of states are of both spins, and are converged to about 5%, except beside narrow peaks and in dips. Those at the Fermi level are averaged over about 0.1 eV, so beside a steep edge they take in its tail.", "The d shell of La is wide enough to take in part of the neighbours' states, so its weight in the filled states and at the Fermi level can be too high.", "The f shell of La is empty in the free atom, so its count is mixed in from other states, and its weight in the filled states and at the Fermi level depends much on the projection."], "caution": "Some of these results are doubtful; see the notes after them.", "structure": {"cell": {"a": 5.156, "b": 12.76, "c": 6.849, "beta": 111.76}, "sites": [["La", "2a", 0, 0, 0], ["Ag", "2c", 0, 0, 0.5], ["Zn", "2d", 0, 0.5, 0.5], ["Zn", "4e", 0.25, 0.25, 0], ["Zn", "8j", 0.1063, 0.3854, 0.2242], ["Zn", "8j", 0.1808, 0.1799, 0.3557]], "relaxed_in": "r²SCAN", "starting_structure": "a calculated one from the Alexandria database"}, "values": {"filled_shells": {"La 5d": {"electrons_per_atom": 3.4, "centre_eV": -2.03, "lower_mark_eV": -6.6, "upper_mark_eV": -0.4}, "La 4f": {"electrons_per_atom": 0.2, "centre_eV": -1.85, "lower_mark_eV": -6.5, "upper_mark_eV": -0.2}, "Ag 4d": {"electrons_per_atom": 9.8, "centre_eV": -5.58, "lower_mark_eV": -7.2, "upper_mark_eV": -4.6}, "Zn 3d": {"electrons_per_atom": 10.0, "centre_eV": -7.61, "lower_mark_eV": -8.3, "upper_mark_eV": -7.1}}, "states_at_the_fermi_level_per_eV_per_atom": 0.25, "mean_states_per_eV_per_atom_in_ranges_from_the_fermi_level": {"−1.5 to 0 eV": 0.36, "−0.3 to 0 eV": 0.28, "0 to 0.3 eV": 0.22, "0 to 1.5 eV": 0.25}, "shares_at_the_fermi_level_percent": {"La 5d": 23, "La 4f": 3, "Zn 3d": 2, "Ag 4d": 1, "the rest": 71}, "states_at_the_fermi_level_per_eV_per_atom_of_its_element": {"La 5d": 0.74, "La 4f": 0.081, "Ag 4d": 0.037, "Zn 3d": 0.006}}, "ground_state": {"method": "r²SCAN", "program": "our DFT code", "energy_above_hull_meV_per_atom": 49, "magnetic_order": "none"}, "notes_on_the_results": {"notes": ["Within 1.5 eV of the Fermi level the density of states, per eV and atom and averaged over about 0.1 eV, is highest (0.44) at −0.75 eV. Within 1.5 eV of the Fermi level it is lowest (0.21) at +0.20 eV.", "The rest of the states lies in shells that aren't named, such as most elements' outer s, or in no orbital, as between the atoms. At the Fermi level it is so large that the named shells are a poor description. Most metals' empty p shells aren't projected on, so their neighbours' counts and shares take in part of that weight."]}, "run_times": {"this_property": ["Our DFT code, r²SCAN single point with density of states (13 atoms, 384 k-points, 2,475-point k-mesh for the density of states): 70 s on 16 vCPUs (AMD EPYC)."]}}